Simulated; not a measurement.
{"formula": "BaMg6Ga4", "space_group": "P-6m2", "property": "Bader charges", "method": {"name": "r²SCAN, with Bader's analysis of the density", "program": "our DFT code", "known_error": "In our tests on over 100 crystals, our DFT code's and VASP's mean charges of an element differed by 0.01 e in the median, and by about 0.3 e at most, in perchlorates, where our DFT code's match a calculation with all the electrons."}, "notes": ["Sites are numbered by element in the order of the structure's list, and are given only where an element's atoms differ by 0.05 e or more.", "A Bader charge is not an oxidation state: in a salt it's usually smaller, and in an alloy it also counts how the atoms share the space.", "Our own script averages the atoms' charges, and gives any maximum of the density on a bond between two like atoms of a non-metal or metalloid to those atoms.", "Electrons between the atoms, as in an electride, count as an atom's unless the density has a maximum there."], "structure": {"cell": {"a": 7.92, "c": 4.492}, "sites": [["Ba", "1a", 0, 0, 0], ["Mg", "3j", 0.5328, 0.4672, 0], ["Mg", "3k", 0.2066, 0.7934, 0.5], ["Ga", "1c", "1/3", "2/3", 0], ["Ga", "3k", 0.7904, 0.2096, 0.5]], "relaxed_in": "r²SCAN", "starting_structure": "a calculated one from the Open Quantum Materials Database"}, "values": {"mean_charges_e": {"Ba": 1.11, "Mg": 1.41, "Ga": -2.39}, "charges_of_unlike_sites_e": {"Mg1": 1.46, "Mg2": 1.36, "Ga1": -3.47, "Ga2": -2.03}, "mean_basin_volumes_Å3": {"Ba": 30.0, "Mg": 8.3, "Ga": 41.0}}, "ground_state": {"method": "r²SCAN", "program": "our DFT code", "energy_above_hull_meV_per_atom": 0, "magnetic_order": "none"}, "run_times": {"this_property": ["Our DFT code, r²SCAN single point with Bader charges (11 atoms, 539 k-points): 42 s on 4 vCPUs (AMD EPYC)."]}}